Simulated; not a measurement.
{"formula": "Ti5Nb2Rh", "space_group": "Fmm2", "property": "Bader charges", "method": {"name": "r²SCAN, with Bader's analysis of the density", "program": "our DFT code", "known_error": "In our tests on over 100 crystals, our DFT code's and VASP's mean charges of an element differed by 0.01 e in the median, and by about 0.3 e at most, in perchlorates, where our DFT code's match a calculation with all the electrons."}, "notes": ["Sites are numbered by element in the order of the structure's list, and are given only where an element's atoms differ by 0.05 e or more.", "A Bader charge is not an oxidation state: in a salt it's usually smaller, and in an alloy it also counts how the atoms share the space.", "Our own script averages the atoms' charges, and gives any maximum of the density on a bond between two like atoms of a non-metal or metalloid to those atoms.", "Electrons between the atoms, as in an electride, count as an atom's unless the density has a maximum there."], "structure": {"cell": {"a": 6.454, "b": 8.97, "c": 9.135}, "sites": [["Ti", "4a", 0, 0, 0], ["Ti", "8b", 0.25, 0.25, 0.0282], ["Ti", "8d", 0.2415, 0, 0.2694], ["Nb", "8c", 0, 0.238, 0.7837], ["Rh", "4a", 0, 0, 0.5238]], "relaxed_in": "r²SCAN", "starting_structure": "a calculated one from the Alexandria database"}, "values": {"mean_charges_e": {"Ti": 0.8, "Nb": -0.92, "Rh": -2.18}, "charges_of_unlike_sites_e": {"Ti1": 0.52, "Ti2": 0.9, "Ti3": 0.85}, "mean_basin_volumes_Å3": {"Ti": 12.5, "Nb": 22.2, "Rh": 25.1}}, "ground_state": {"method": "r²SCAN", "program": "our DFT code", "energy_above_hull_meV_per_atom": 92, "magnetic_order": "none"}, "run_times": {"this_property": ["Our DFT code, r²SCAN single point with Bader charges (8 atoms, 9×9×9 k-mesh): 58 s on 4 vCPUs (AMD EPYC)."]}}